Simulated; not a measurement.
{"step": "(CH3)2NNH2* → N(CH3)2* + NH2*", "covered_by": "CO*, 8 in the cell, or 7.8 a nm²", "face": "Ir(111)", "about": "Part of a network of reactions for the thermal atomic layer deposition of Ir on itself. The slab was cut from the crystal at rev-vdW-DF2's lattice (a = 3.859 Å), and is 11.1 Å thick, with its lowest 67% of atoms held. In rev-vdW-DF2's tests of this slab with Cl, CO and an adatom, a finer k-mesh than the energies' moved an energy of adsorption by up to 0.02 eV (1.0%), a wider cell (where the site was the same) by 0.05 eV (2.3%), and more held layers by 0.06 eV (2.9%), where the percentages are of those energies' mean size.", "method": "Plane-wave PAW DFT in our DFT code. rev-vdW-DF2 made the structures and vibrations, from starts that learned potentials proposed, and r²SCAN+rVV10, optB88-vdW and RPBE are single points on those structures. optB88-vdW is close kin to rev-vdW-DF2, so their agreement shows little. RPBE has no dispersion, so it binds large fragments too weakly, to the slab and to each other. A star marks what is adsorbed. Energies are electronic, with no zero-point energy unless they say so. PET-MAD ran with D3 dispersion. The slab is Ir96, with its lowest 64 atoms held, in a cell of 1.03 nm² by 27.5 Å, with a dipole correction. Its k-mesh is 2×2 shifted for structures and 3×3 shifted for energies, which are extrapolated from a Gaussian smearing of 0.2 eV. Each energy had a search for lower electronic states. rev-vdW-DF2's also tested for a magnet, and the other methods have spin only where it found one. In a bond or a structure the slab's atoms are marked (s) and the layer's (l), and z is from the slab's highest atom under the layer alone. Atoms count as bonded within 1.22 times the sum of their covalent radii plus 0.1 Å, and hollows of different stacking aren't told apart. Wavenumbers are with the slab held still, so by the reduced mass the stretch of a bond to one of its atoms is too low, by up to about half where that atom is much the lighter. The layer is held still too, so the stretch of a heavy atom's bond to one of its light atoms can be several times too low. The layer's copies are spectators, and whatever the equation names is added to them. Every structure has that same count, which stay whole on the slab but are arranged anew, and its energy is taken against the layer alone, as its own search arranged it, which needn't be the lowest way. What is added can squeeze the spectators into the rest of a small cell, which can cost more than on a wide face at this coverage. Only a metal atom that is added, bare or in a complex, may bond to spectators, and not if one of its ligands is their like. Any other bond to one counts as another species, and so as another step. Whether such a layer would form, or last at a process's temperature, isn't tested here. Each reactant and product is at its lowest found, in a cell of its own with the whole layer.", "the_layer_alone_in_rev-vdW-DF2": {"copies_by_their_bonds": {"C to 1 Ir": 8}}, "search": "The learned potential PET-MAD began 18 scans and 40 guesses with the bonds half made, tried tops in 64 further arrangements of the spectators, and refined the lowest. DFT tried 4 of its lowest paths, and a lower one may exist. Moves between sites, of the spectators too, are taken to be faster than the step.", "known_errors": ["Against 15 barriers of small molecules on Ru, Rh, Ir and NiAl, derived from measurements (three are those of functionals that match molecular beams, one of them RPBE), the mean absolute error was 0.41 eV (46% of the mean size) in rev-vdW-DF2, 0.50 (55%) in r²SCAN+rVV10, 0.35 (39%) in optB88-vdW and 0.16 (18%) in RPBE. On average rev-vdW-DF2 put the 7 from the gas 0.56 eV (77%) too low, the 5 splittings on the surface 0.29 eV (31%) too low and the 3 recombinations 0.28 eV (22%) too high. In rev-vdW-DF2, 29 differences between them of over 0.2 eV (0.87 on average) were 58% off, and 86% had the right sign. So rev-vdW-DF2 missed our pass mark (0.2 eV and 25%, with differences under 50% off and 85% right in sign). RPBE met it. Trends between faces are barely tested. No measured case had a halogen, a precursor or a large ligand, or was on Mo or a silicide.", "That check is of clean faces. Among spectators only two values were checked, water's binding among O on Ru and CO's barrier to burning among O on Rh (with 0.44 of a layer, against the measured 0.5), and the mean absolute error was 0.18 eV (20% of the mean size) in rev-vdW-DF2, 0.33 (37%) in r²SCAN+rVV10, 0.18 (21%) in optB88-vdW and 0.27 (30%) in RPBE. These are too few for a pass.", "A lower arrangement may exist. A fragment that is no step's reactant has seldom had such a start.", "Of 161 random states and tops on covered faces, a search twice as long from another seed found one lower by over 0.1 eV for 29 (18%), by 1.12 eV at most, and only a higher one for 25. It found one for 1 of the 2 that had none.", "In 14 random cases with no spin in the narrower cells, VASP's r²SCAN+rVV10 gave the saddles' heights over their two ends within 0.008 eV of this program's on average (1.0% of their mean size), and 0.04 eV at worst."], "outcome": "The top is a saddle that was converged on DFT's forces, with a negative curvature along its mode. DFT relaxations from its two sides gave the structures before and after it. Those could stop at 0.05 eV/Å, so either may be a shelf and no true minimum.", "top_above_the_reactants_eV": {"covered": {"rev-vdW-DF2": 0.78, "r²SCAN+rVV10": 0.84, "optB88-vdW": 0.75, "RPBE": 0.92, "range": "0.17 eV, 21% of their mean size (0.09 eV without RPBE)"}, "clean": {"rev-vdW-DF2": 0.2, "r²SCAN+rVV10": 0.29, "optB88-vdW": 0.17, "RPBE": 0.2}}, "top_above_the_free_molecule_eV": {"covered": {"rev-vdW-DF2": -0.43, "r²SCAN+rVV10": -0.73, "optB88-vdW": -0.4, "RPBE": 1.95, "range": "2.68 eV, 305% of their mean size (0.33 eV without RPBE)", "signs": "differ, but only by RPBE's"}, "clean": {"rev-vdW-DF2": -1.65, "r²SCAN+rVV10": -1.91, "optB88-vdW": -1.66, "RPBE": -0.27}}, "rise_of_the_top_from_the_clean_face_eV": {"rev-vdW-DF2": 1.22, "r²SCAN+rVV10": 1.18, "optB88-vdW": 1.26, "RPBE": 2.22, "range": "1.04 eV, 71% of their mean size (0.08 eV without RPBE)", "signs": "agree"}, "rates": {"about": "By transition-state theory, at kT/h over the highest in free energy of the top and the two sides, with no tunnelling, diffusion or count of equivalent paths. Where two fragments meet, a constant is per site, and is to be multiplied by both coverages. The adsorbate's atoms vibrate harmonically on a rigid slab, with imaginary modes and those under 50 cm⁻¹ raised to that, which understates the entropy of what is loosely bound. They leave out the layer's own vibrations and the entropy of its arrangements. The products apart have no energy here, so no rise to them is counted.", "°C": [200, 300, 400], "forward": {"rev-vdW-DF2_zero_point_change_to_the_top_eV": -0.21, "rev-vdW-DF2_prefactor_over_the_top_at_300_°C_per_s": "3.1e+13", "log10_rate_constant_per_s": {"rev-vdW-DF2": [7.2, 8.4, 9.3], "r²SCAN+rVV10": [6.6, 7.9, 8.8], "optB88-vdW": [7.5, 8.7, 9.5], "RPBE": [5.7, 7.2, 8.3], "range": [1.8, 1.5, 1.2], "range_without_RPBE": [0.9, 0.8, 0.7]}}, "from_the_gas": {"about": "Of an ideal gas that is trapped at every collision, and then either leaves or takes this step, on 15 sites a nm². It assumes a free way to where the path begins, which may be a ready hole in the layer, so the real chance may be orders of magnitude lower.", "collisions_per_site_and_s_at_10_Pa": [10000.0, 9500.0, 8700.0], "log10_chance_per_collision_if_the_way_in_is_free": {"rev-vdW-DF2": [-0.4, -0.9, -1.4], "r²SCAN+rVV10": [0.0, 0.0, -0.1], "optB88-vdW": [-0.6, -1.2, -1.6], "RPBE": [-25.5, -21.8, -19.2], "range": [25.5, 21.8, 19.1], "range_without_RPBE": [0.6, 1.2, 1.5]}}}, "in_rev-vdW-DF2": {"apart": {"(CH3)2NNH2*": "N to 1 Ir (×2)", "NH2*": "N to 2 Ir"}, "along_the_path": {"before": {"eV_against_the_top_on_the_structures_mesh": -0.73, "parting_N5–N10_Å": 1.49, "bonded": "N to 1 Ir (×2)"}, "top": {"eV_against_the_top_on_the_structures_mesh": 0.0, "parting_N5–N10_Å": 3.2, "bonded": "N to 1 Ir (×2)"}, "after": {"eV_against_the_top_on_the_structures_mesh": -0.19, "parting_N5–N10_Å": 3.7, "bonded": "N to 2 Ir; N to 1 Ir"}}, "at_the_top": {"bonds_to_the_slab_Å": {"N5–Ir(s)": [2.01], "N10–Ir(s)": [1.95]}, "own_bonds_Å": {"C1–N5": 1.44, "N5–C6": 1.45}, "bader_charge_e": -0.26, "bader_charges_e": {"C1": 0.35, "N5": -0.92, "C6": 0.34, "N10": -0.95}, "work_function_eV": {"the_layer_alone": 6.23, "with_it": 5.54}, "wavenumbers_cm-1": "85i 110 174 200 218 231 246 253 275 315 333 430 540 579 817 892 1001 1032 1052 1152 1166 1361 1369 1375 1383 1393 1415 1502 2773 2807 2845 2904 2980 2985 3342 3488", "to_the_nearest_spectators_Å": ["H11–O(l) 2.09", "H2–C(l) 2.67", "H2–C(l) 2.67"], "structure_Å": "C1 0.00 0.00 2.57; H2 0.95 -0.01 1.99; H3 0.17 -0.53 3.52; H4 -0.20 1.07 2.78; N5 -1.06 -0.62 1.80; C6 -2.11 -1.18 2.62; H7 -2.86 -0.42 2.90; H8 -1.69 -1.64 3.53; H9 -2.65 -1.96 2.05; N10 -2.75 2.09 1.84; H11 -3.58 1.79 2.35; H12 -1.90 2.01 2.38; Ir(s) -1.38 -0.12 -0.12; Ir(s) -2.72 2.23 -0.10; O(l) -5.40 0.76 2.36; C(l) 2.71 1.98 1.79; C(l) 2.54 -2.15 1.80"}}, "notes": ["In RPBE the reactant lies above the free molecule at this structure, so barriers and rates from that state mean little there."], "doubts": ["The barrier to getting through the layer from the gas has no estimate here, and may be what limits this step."], "run_times": ["a search for a fragment's layers with the learned potential PET-MAD (136 atoms): 3,047 s on 16 vCPUs (AMD EPYC).", "anneals by molecular dynamics, and relaxations with a learned potential, and not DFT (112 atoms): 83 s on one shared H100.", "relaxations with a learned potential, and not DFT (112 atoms): 2 s on one shared H100.", "rev-vdW-DF2 relaxation of a slab in our DFT code, 5 runs (112 atoms): 79 to 223 s each on 16 vCPUs (AMD EPYC, Intel Xeon).", "rev-vdW-DF2 single point on a slab in our DFT code, with a search for lower electronic states, 3 runs (112 to 124 atoms): 47 to 2,114 s each on 16 vCPUs (AMD EPYC, Intel Xeon).", "a search for a fragment's poses with the learned potential PET-MAD (108 atoms): 702 s on 16 vCPUs (AMD EPYC).", "a search for a step's saddles with the learned potential PET-MAD, 2 runs (108 to 124 atoms): 1,346 to 1,833 s each on 16 vCPUs (AMD EPYC).", "a search for a fragment's poses among spectators with the learned potential PET-MAD (124 atoms): 386 s on 16 vCPUs (AMD EPYC).", "rev-vdW-DF2 search for a saddle and its ends in our DFT code, with the learned potential PET-MAD choosing the steps (124 atoms): 4,831 s on 16 vCPUs (AMD EPYC).", "r²SCAN+rVV10 single point on a slab in our DFT code, with a search for lower electronic states, 2 runs (112 to 124 atoms): 358 to 403 s each on 16 vCPUs (AMD EPYC).", "optB88-vdW single point on a slab in our DFT code, with a search for lower electronic states, 2 runs (112 to 124 atoms): 72 to 92 s each on 16 vCPUs (AMD EPYC).", "RPBE single point on a slab in our DFT code, with a search for lower electronic states, 2 runs (112 to 124 atoms): 49 to 108 s each on 16 vCPUs (AMD EPYC, Intel Xeon).", "rev-vdW-DF2 force constants of an adsorbate by finite differences in our DFT code, 2 runs (124 atoms): 1,064 to 1,226 s each on 16 vCPUs (AMD EPYC, Intel Xeon)."]}